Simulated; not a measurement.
{"formula": "MgTiPd2Sb2", "space_group": "I-42d", "property": "electric field gradients and quadrupole couplings", "method": {"name": "r²SCAN", "program": "dft", "known_error": "In our tests on 74 crystals, 83 quadrupole couplings of various elements lay typically 10% from the measured ones, and within 25% four times in five, though small ones can be far off."}, "notes": ["The gradients are for atoms at rest. Vzz is the tensor's principal value of largest size. A coupling is the size of eQVzz/h, for the isotope's tabulated quadrupole moment Q (Stone, IAEA, INDC(NDS)-0833, 2021).", "Spin–orbit coupling is left out, which can move the gradients at and beside Sb. In our tests it moved some heavy elements' by next to nothing, and Bi's in Bi₂Se₃ by over half."], "caution": "The crystal's structure or ground state is in some doubt; see the notes after the results.", "values": {"sites": {"Mg": {"Vzz_1e21_V_per_m2": 0.081, "asymmetry": 0.0, "isotope": "25Mg", "quadrupole_coupling_size_MHz": 0.389, "highest_NQR_line_MHz": 0.117}, "Ti": {"Vzz_1e21_V_per_m2": -0.31, "asymmetry": 0.0, "isotope": "49Ti", "quadrupole_coupling_size_MHz": 1.86, "highest_NQR_line_MHz": 0.399}, "Pd": {"Vzz_1e21_V_per_m2": null}, "Sb": {"Vzz_1e21_V_per_m2": -3.88, "asymmetry": 0.57, "Vzz_axis": "at right angles to c", "isotope": "121Sb", "quadrupole_coupling_size_MHz": 50.9, "highest_NQR_line_MHz": 14.5}}}, "structure": {"cell": {"a": 6.217, "c": 12.524}, "sites": [["Mg", "4a", 0, 0, 0], ["Ti", "4b", 0, 0, 0.5], ["Pd", "8d", 0.267, 0.25, 0.125], ["Sb", "8c", 0, 0, 0.2459]], "relaxed_in": "r²SCAN", "starting_structure": "a calculated one from the Open Quantum Materials Database"}, "ground_state": {"method": "r²SCAN", "program": "dft", "energy_above_hull_meV_per_atom": 0, "magnetic_order": "none"}, "notes_on_the_results": {"notes": ["In 10²¹ V/m², Vzz comes out as +3.06 (asymmetry 0.70) at Pd. That isn't given as a value, since it's what is left of large parts that cancel, on which our codes have disagreed.", "By Löwdin's projections, Sb's p orbital along the axis of Vzz holds 1.34 electrons, and the two across it 1.34 each on average. These counts move charge from anions to cations, so they compare only between sites with like neighbours, and to about 0.03 electron. In our tests an imbalance of under 0.2 electron followed the gradient poorly.", "The remaining notes are on the crystal's structure and ground state.", "Without spin–orbit coupling, a narrow gap in r²SCAN of a compound of Sb, Te, Hg or Tl can be too wide as well as too narrow."]}, "run_times": {"this_property": ["r²SCAN single point with electric field gradients (12 atoms, 147 k-points): 18 s on 4 vCPUs (AMD EPYC).", "r²SCAN single point (12 atoms, 147 k-points): 29 s on 4 vCPUs (AMD EPYC).", "Together these used 3.1 vCPU-minutes."]}}